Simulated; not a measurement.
{"formula": "SrAg9Bi2", "space_group": "R-3m", "property": "plasma frequency and Fermi velocity", "method": {"name": "r²SCAN", "program": "The DFT code and BoltzTraP2 26.3.1", "known_error": "In our tests on 28 metals, its plasma frequencies missed the measured ones by 13% in the median and were mostly too high, most of all in the magnets Fe and FeSn, at 1.7 and 2.6 times the measured."}, "notes": ["BoltzTraP2 interpolated the bands from 663 irreducible k-points. The sums over the Fermi surface are at 300 K, without spin–orbit coupling. The plasma frequency is Drude's, unscreened. All electrons are taken to have one mean free path λ, which isn't calculated. Correlations that make electrons heavier are left out."], "structure": {"cell": {"a": 5.715, "c": 27.295}, "sites": [["Sr", "3a", 0, 0, 0], ["Ag", "3b", 0, 0, 0.5], ["Ag", "6c", 0, 0, 0.3337], ["Ag", "18h", 0.1651, 0.8349, 0.2494], ["Bi", "6c", 0, 0, 0.1433]], "relaxed_in": "r²SCAN", "starting_structure": "a calculated one from the Alexandria database"}, "values": {"plasma_frequency_eV": 4.11, "rms_fermi_velocity_1e5_m_per_s": 5.73, "resistivity_times_mean_free_path_1e-16_ohm_m2": 17.9, "lowest_plasma_frequency_eV": 3.63, "highest_plasma_frequency_eV": 4.32, "resistivity_times_mean_free_path_along_best_axis_1e-16_ohm_m2": 16.4, "resistivity_times_mean_free_path_along_worst_axis_1e-16_ohm_m2": 21.9}, "ground_state": {"method": "r²SCAN", "program": "dft", "energy_above_hull_meV_per_atom": 106, "magnetic_order": "none"}, "notes_on_the_results": {"notes": ["The plasma frequency is 4.32 eV in the ab plane and 3.63 along c, with a root mean square of 4.11. On their own k-mesh, these sums have 0.42 states per eV and atom at the Fermi level.", "The resistivity times λ is 16.4 × 10⁻¹⁶ Ω m² in the ab plane and 21.9 along c, with a harmonic mean of 17.9."]}, "run_times": {"this_property": ["r²SCAN single point with band energies (12 atoms, 196 k-points, bands at 40 k-points): 41 s on 4 vCPUs (Intel Xeon).", "r²SCAN single point with band energies, 6 runs (12 atoms, 196 k-points): from 19 s (bands at 98 k-points) to 44 s (bands at 320 k-points) on 16 vCPUs, summing to 2.8 min.", "BoltzTraP2, band interpolation and Boltzmann transport, 4 runs (12 atoms): from 4 s (3 bands, 40 irreducible k-points) to 7 s (5 bands, 663 irreducible k-points) on 4 vCPUs (AMD EPYC), summing to 23 s.", "Together these used 49 vCPU-minutes."]}}